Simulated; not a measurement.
{"formula": "CsLiMoF6", "space_group": "C2", "property": "a calculation that gave no result", "of": {"calculation": "magnetocrystalline anisotropy", "settings": {"functional": "r2SCAN", "self-consistent": false}}, "method": {"name": "magnetocrystalline anisotropy, for the crystal as relaxed in r²SCAN+U (U = 2.7 eV on Mo)", "program": "dft"}, "notes": ["The remaining notes are on the crystal's structure and ground state.", "The gap in r²SCAN+U may be too narrow, but a U on Mo or W can also open a gap in a crystal that is really a metal.", "r²SCAN+U can choose the wrong magnetic order, or give one to a crystal that really has none."], "caution": "The crystal's structure or ground state is in some doubt; see the notes after the results.", "structure": {"cell": {"a": 5.499, "b": 9.066, "c": 6.538, "beta": 91.71}, "sites": [["Cs", "2a", 0, 0, 0], ["Li", "2b", 0, 0.6843, 0.5], ["Mo", "2b", 0, 0.3403, 0.5], ["F", "4c", 0.1247, 0.5072, 0.6635], ["F", "4c", 0.1864, 0.2078, 0.6767], ["F", "4c", 0.199, 0.8251, 0.6646]], "relaxed_in": "r²SCAN+U (U = 2.7 eV on Mo)", "starting_structure": "a calculated one from the Alexandria database"}, "ground_state": {"method": "r²SCAN+U", "program": "dft", "energy_above_hull_meV_per_atom": 25, "magnetic_order": "ferromagnetic", "kind_of_order_is_decided_in_this_method": false}, "notes_on_the_results": {"notes": ["The anisotropy is not settled, since second variation couldn't be solved, and self-consistent runs alone aren't made for an order of so low a symmetry. The finest k-mesh has 100 points, with a smearing of 0.05 eV.", "The remaining notes are on the crystal's structure and ground state.", "The magnetic order is undecided, since the lowest states are too close to rank with confidence."]}, "run_times": {"this_calculation": ["r²SCAN single point with force-theorem magnetic anisotropy, stopped by an error (9 atoms, 63 k-points, spin-polarised): 10 s on 16 vCPUs (AMD EPYC).", "r²SCAN single point, 2 runs (9 atoms, spin-polarised): 43 s (63 k-points) and 55 s (100 k-points) on 4 vCPUs (Intel Xeon).", "pymatgen, Ewald sums of magnetic dipoles: 1 s on 4 vCPUs (Intel Xeon).", "Together these used 9.3 vCPU-minutes."]}}